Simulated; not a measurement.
{"formula": "Ba2Ni2Cu", "space_group": "R-3m", "property": "one free layer's structure and bands, and the energy to peel it off the crystal", "method": {"name": "r²SCAN+rVV10", "program": "dft", "known_error": "In our tests its exfoliation energies lay within the wide scatter of measurements for three crystals and 35% under the one measurement for a fourth, and of gapless layers only graphene has been compared, whose work function it put 0.3 eV too low."}, "notes": ["Those differ slightly, which adds to the error of any difference between the runs, and can by itself fail a check.", "The layer's values leave out spin–orbit coupling.", "The layer was relaxed with about 14 Å of vacuum between its images, keeping its symmetry, and wasn't tested for distortions or unstable vibrations. Its cell is converged to about 0.3% by its stress, with any steps made between relaxations in fixed cells.", "The space group and the ground state are the bulk crystal's, as are the sizes of the errors in the later notes, though their warnings about the method hold for the layer too."], "caution": "Some of these results are doubtful; see the notes after them.", "structure": {"free_layer": {"layer_group_in_its_standard_setting": "p-3m1", "cell": {"a": 4.21, "b": 4.21, "gamma": 120.0}, "columns": ["element", "x", "y", "height_Å"], "atoms": [["Ba", 0.6667, 0.3333, -2.424], ["Ba", 0.3333, 0.6667, 2.424], ["Ni", 0.3333, 0.6667, -0.29], ["Ni", 0.6667, 0.3333, 0.29], ["Cu", 0.0, 0.0, 0.0]], "relaxed_in": "r²SCAN+rVV10"}, "bulk_crystal": {"cell": {"a": 4.189, "c": 27.378}, "sites": [["Ba", "6c", 0, 0, 0.4236], ["Ni", "6c", 0, 0, 0.3239], ["Cu", "3a", 0, 0, 0]], "relaxed_in": "r²SCAN+rVV10", "starting_structure": "a calculated one from the Alexandria database"}}, "values": {"exfoliation_energy_meV_per_Å2": 38.7, "exfoliation_energy_meV_per_atom": 118, "exfoliation_energy_from_a_better_stacking_meV_per_Å2": 40.6, "layer_band_gap_eV": 0.0, "layer_states_at_fermi_level_per_eV_per_atom": 0.63, "layer_work_function_eV": 2.77, "layer_magnetic_order": "none", "layer_thickness_between_outermost_nuclei_Å": 4.85, "layer_strain_when_freed_percent": 0.5, "layer_spacing_in_the_crystal_Å": 9.13, "shortest_contact_between_layers_Å": 4.18}, "ground_state": {"method": "r²SCAN+rVV10", "program": "dft", "energy_above_hull_meV_per_atom": 3, "magnetic_order": "none"}, "notes_on_the_results": {"notes": ["By an estimate from runs of rigid layers, the crystal would gain 1.9 meV/Å² by sliding its layers to another stacking.", "The shortest contact between the crystal's layers is Ba–Ba, which may be partly a chemical bond, unlike those in the van der Waals crystals of our tests.", "The remaining notes are on the crystal's structure and ground state.", "No moments are counted, by the atomic spheres and the net moment, but the run that gives the ground state's energy is spin-polarised, which the real crystal may not be. Its spin density's absolute value adds up to 0.13 μB per atom. Other results here may be for a state without spin."]}, "run_times": {"this_property": ["r²SCAN+rVV10 single point, 23 runs (10 atoms, 832 k-points): 39 to 69 s each on 16 vCPUs (AMD EPYC), summing to 19 min.", "r²SCAN+rVV10 single point, 3 runs (10 atoms, 104 k-points, cell with vacuum): from 25 s to 2.1 min (spin-polarised) on 16 vCPUs (AMD EPYC), summing to 4.4 min.", "r²SCAN+rVV10 single point (5 atoms, 169 k-points, cell with vacuum): 21 s on 4 vCPUs (AMD EPYC).", "r²SCAN+rVV10 relaxation in a fixed cell, 4 runs (10 atoms, 104 k-points, cell with vacuum): from 63 s (3 steps) to 4.8 min (spin-polarised, 5 steps) on 16 vCPUs (AMD EPYC), summing to 8.0 min.", "r²SCAN+rVV10 single point with band energies (5 atoms, 169 k-points, bands at 115 k-points, cell with vacuum): 14 s on 16 vCPUs (AMD EPYC).", "Together these used 8.5 vCPU-hours."]}}